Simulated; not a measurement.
{"property": "binding energies and charge levels of a defect pair", "host": "silicon", "formula": "Si", "space_group": "Fd-3m", "defect": "In on a site of Si next to an interstitial Cr", "symbol": "In_Si–Cr_i", "method": "The defects' values and the gaps are calculated by DFT, and not measured. The main ones are the hybrid HSE06's, with r²SCAN's beside them where those were obtained. The program is the DFT code, a plane-wave PAW code, at 420 eV, with one mean-value k-point in each supercell. In every functional the cell is held at r²SCAN's lattice, and the host's sites and the distances between them are r²SCAN's. At each charge r²SCAN relaxed many starts in the small cell (sites, bonds made or broken, spins and random moves), and the best of those in the main cell. HSE06 then relaxed the best few at the charges that might be stable, with further starts where a carrier might settle on one atom. In the main cell the lowest states' energies add r²SCAN's change from that k-point to a 2×2×2 mesh. Charged cells have Kumagai and Oba's correction (Phys. Rev. B 89, 195205), by our own code, with the static permittivity. Band edges are the perfect crystal's in the same functional, a hybrid's from a coarse mesh plus r²SCAN's change to a fine one, and they aren't shifted to the measured gap. As a check of the size, r²SCAN's lowest structures were relaxed again in the large cell. There is no spin–orbit coupling, dispersion term or vibrational energy. Each run's spin is collinear and fixed. Open shells with no net spin were tried only on dangling bonds in a covalent crystal, or where some moments had turned over by themselves. Holes on separate anions were mostly tried only with parallel spins, so their net spin is undecided.", "known_error": "Against 60 measured levels of pairs, most of them in Si and none a deep one in an oxide, this method's HSE06 missed by 0.09 eV on average and by at most 0.42, so close levels or spins may be in the wrong order, and 14 of the 60 came out metastable or at or beyond a band's edge. Against 18 measured binding energies HSE06 missed by 0.21 eV on average and by at most 0.74, nearly always binding too strongly. Other functionals' values weren't checked against measurements. Levels in wide-gap oxides and nitrides are probably less sure, since they move with the share of exact exchange. The large cell moved about 95% of r²SCAN's levels and bindings by 0.09 eV or less, though it tends to move a layered host's further. Searching 61 defects again, with three times the random moves, found a lower state in HSE06 for 5 of them, by 0.2 to 0.5 eV, and at 7 of 183 stable charges.", "definitions": "The two parts are nearest neighbours of their kinds of site, and an interstitial lies beside its partner or on an atom beside it. A binding energy is the separate parts' energy less the pair's, so it's positive where they attract. At a fixed charge the parts share it in the cheapest way that their counted states allow, which may leave a hole (h⁺) or an electron (e⁻) to the crystal. At a given Fermi level each has its own stable charge, and electrons come and go at that level. A neutral defect is the lowest of its neutral state and its charged ones with their carriers given to the crystal, at the band's edge or self-trapped. Each charge has the lowest sites, shape and spin that were found for it, so a level may join states on unlike sites. Levels are thermodynamic. Stable charges, structures and unlabelled values are HSE06's. A level at or just beyond an edge is of a localised state, and may lie inside the real gap, above all where HSE06's is too narrow. Another functional's values are for the same charges, from its own valence band, and may lie outside its own gap. They're left out where no such state was obtained in it, or its lowest isn't counted. A state isn't counted if a carrier has over 30% of its weight spread on the far half of the atoms, so shallow, hydrogen-like levels are missing, and such a donor or acceptor shows as charged across the gap. Nor is one in which the host breaks down at an extreme charge, by joining its anions with more holes than the parts bring or by further atoms leaving their sites, though most that have a milder charge's shape do count, as do most pairs with v_O at +2. Such states weren't searched in full. A state's energy is its cell's less the perfect cell's, with its electrons exchanged at the valence band's top and no reservoir for its atoms. Its nearest atoms are in Å from its middle. An atom's moment is the spin in its share of the cell, which can be a neighbour's dangling bond's. A small v is a vacancy.", "notes_with_values_in_HSE06_unless_they_name_another_method": [], "band_gap_eV": {"HSE06": 1.14, "r2SCAN": 0.77}, "binding_energies": {"at_fixed_charge": [{"reaction": "In_Si(0) + Cr_i(+1) → In_Si–Cr_i(+1)", "binding_eV": {"HSE06": 0.75}}, {"reaction": "In_Si(-1) + Cr_i(+1) → In_Si–Cr_i(0)", "binding_eV": {"HSE06": 0.55, "r2SCAN": 0.53, "r2SCAN_in_the_large_cell": 0.54}}], "by_fermi_level_in_HSE06": [{"fermi_level": "the valence band's top", "reaction": "In_Si(0) + Cr_i(+1) → In_Si–Cr_i(+1)", "binding_eV": {"HSE06": 0.75}}, {"fermi_level": "mid-gap", "reaction": "In_Si(-1) + Cr_i(+1) → In_Si–Cr_i(0)", "binding_eV": {"HSE06": 0.55}}, {"fermi_level": "the conduction band's bottom", "reaction": "In_Si(-1) + Cr_i(+1) → In_Si–Cr_i(0)", "binding_eV": {"HSE06": 0.55}}], "between_neutral_defects_in_HSE06": {"binding_eV": {"HSE06": 1.55}, "with_their_carriers_in_the_crystal": []}}, "stable_charges_in_HSE06": [1, 0], "charge_transition_levels": [{"transition": "(+1/0)", "above_valence_band_eV": {"HSE06": 0.33, "r2SCAN": 0.17, "r2SCAN_in_the_large_cell": 0.18}, "below_conduction_band_in_HSE06_eV": 0.81}], "parts_alone": {"In_Si": {"stable_charges_in_HSE06": [0, -1], "charge_transition_levels": [{"transition": "(0/-1)", "above_valence_band_eV": {"HSE06": 0.14}, "below_conduction_band_in_HSE06_eV": 1.01}]}, "Cr_i": {"stable_charges_in_HSE06": [1], "charge_transition_levels": []}}, "states": [{"method": "HSE06, with r²SCAN's change to the finer mesh in its energy", "charge": 2, "stable_for_fermi_levels_eV": null, "net_spin_μB": 3, "structure": "One Cr lies between the sites, with 9 Si at 2.55 to 2.84 Å and 1 In at 2.60 Å. One In lies 0.35 Å from a 4-fold site of Si, with 4 Si at 2.44 to 2.69 Å and 1 Cr at 2.60 Å. Those two atoms are 2.60 Å apart. Its largest moments, in μB, are 3.66 on Cr and -0.15 on In.", "energy_eV": {"HSE06": -8339.989}, "of_which_Kumagai_Oba_correction_eV": 0.585}, {"method": "HSE06, with r²SCAN's change to the finer mesh in its energy", "charge": 1, "stable_for_fermi_levels_eV": [0.0, 0.33], "net_spin_μB": 4, "structure": "One Cr lies between the sites, with 9 Si at 2.52 to 2.84 Å and 1 In at 2.61 Å. One In lies 0.32 Å from a 4-fold site of Si, with 4 Si at 2.44 to 2.67 Å and 1 Cr at 2.61 Å. Those two atoms are 2.61 Å apart. Its largest moments, in μB, are 3.77 on Cr.", "energy_eV": {"HSE06": -8340.101}, "of_which_Kumagai_Oba_correction_eV": 0.197, "nearest_atoms": ["Cr -0.81 0.73 -0.72", "In 0.81 -0.73 0.72", "Si 2.14 -2.17 2.17", "Si -2.30 2.25 0.62", "Si -2.30 -0.62 -2.24", "Si 0.62 2.23 -2.23", "Si 2.03 0.89 -0.88", "Si -0.93 -1.97 -0.87", "Si -0.93 0.88 1.97", "Si -3.59 0.79 -0.79", "Si -0.80 0.79 -3.52", "Si -0.80 3.53 -0.79"], "next_state_found": {"method": "HSE06, with r²SCAN's change to the finer mesh in its energy", "higher_by_eV": {"HSE06": 0.16}, "net_spin_μB": 4, "structure": "One In lies on a 4-fold site of Si, with 4 Si at 2.49 to 2.74 Å and 1 Cr at 2.75 Å. One Cr lies between the sites, with 9 Si at 2.42 to 2.90 Å and 1 In at 2.75 Å. Those two atoms are 2.75 Å apart. Its largest moments, in μB, are 3.83 on Cr."}}, {"method": "HSE06, with r²SCAN's change to the finer mesh in its energy", "charge": 0, "stable_for_fermi_levels_eV": [0.33, 1.14], "net_spin_μB": 5, "structure": "One Cr lies between the sites, with 9 Si at 2.50 to 2.81 Å and 1 In at 2.64 Å. One In lies on a 4-fold site of Si, with 4 Si at 2.45 to 2.60 Å and 1 Cr at 2.64 Å. Those two atoms are 2.64 Å apart. Its largest moments, in μB, are 4.01 on Cr.", "energy_eV": {"HSE06": -8339.768}, "of_which_Kumagai_Oba_correction_eV": 0, "nearest_atoms": ["Cr -0.76 0.76 -0.76", "In 0.76 -0.76 0.76", "Si 2.18 -2.17 2.18", "Si -2.20 -0.68 -2.20", "Si -2.20 2.20 0.68", "Si 0.68 2.21 -2.21", "Si -0.83 -2.04 -0.83", "Si -0.83 0.83 2.04", "Si 2.04 0.84 -0.83", "Si -0.75 0.75 -3.50", "Si -3.50 0.75 -0.75", "Si -0.75 3.50 -0.75"]}], "search": {"charges_tried": [-2, -1, 0, 1, 2, 3, 4], "r2SCAN_relaxations_in_the_small_cell": 389, "r2SCAN_relaxations_in_the_main_cell": 34, "HSE06_relaxations": 7}, "host_crystal": {"lattice": "relaxed in r²SCAN", "primitive_cell_Å": ["0.0000 2.7221 -2.7221", "-2.7221 -2.7221 0.0000", "0.0000 2.7221 2.7221"], "atoms_Å": ["Si -2.0415 0.6805 -2.0416", "Si -0.6805 2.0416 2.0416"], "static_permittivity_in_r2SCAN_xx_yy_zz": [11.7, 11.7, 11.7], "supercells": {"small": {"atoms": 64, "nearest_image_Å": 10.9}, "main": {"atoms": 216, "nearest_image_Å": 16.3, "matrix": [[-3, -6, -3], [-3, 0, 3], [-3, 0, -3]], "k_point": [0.23, -0.23, -0.25]}, "large": {"atoms": 512, "nearest_image_Å": 21.8}}}, "run_times": ["search of many r²SCAN relaxations, four at a time, in the small cell, 11 runs (64 to 65 atoms): 639 to 2,124 s each on 16 vCPUs (AMD EPYC).", "r²SCAN relaxation, in the main cell, 35 runs: 70 to 482 s each on 8 vCPUs (AMD EPYC, Intel Xeon).", "HSE06 band edges, in the primitive cell (2 atoms): 7 s on 32 vCPUs (AMD EPYC).", "r²SCAN band edges, in the primitive cell, 2 runs (2 atoms): 6 to 14 s each on 32 vCPUs (AMD EPYC).", "HSE06 relaxation, in the main cell, 8 runs: 7 to 20 s each on one H100.", "r²SCAN single point, in the main cell on 2×2×2 k-points, 16 runs: 87 to 431 s each on 16 vCPUs (AMD EPYC, Intel Xeon).", "r²SCAN single point, in the main cell, 6 runs: 144 to 178 s each on 8 vCPUs (AMD EPYC, Intel Xeon).", "r²SCAN relaxation, in the large cell: 113 s on 32 vCPUs (AMD EPYC).", "r²SCAN relaxation, in the large cell, 3 runs: 15 to 16 s each on one H100."]}